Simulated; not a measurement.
{"formula": "YOF", "space_group": "Pnma", "property": "point defect", "of": {"defect": "O vacancy"}, "method": {"name": "DD-RSH-CAM supercell at one k-point, with the atoms held where r²SCAN left them after a search in PBEsol, and corrected for its size", "program": "VASP 6.6.1, with our DFT code for the band gap and the permittivities, and pydefect 0.10.1 for the correction", "known_error": "Seven anion vacancies' levels were 0.2 eV from measured ones on average."}, "notes": ["Charges from +2 to −4 were calculated, in a supercell of 96 atoms whose images lie 11.0 Å apart. There, at one mean-value k-point, away from Γ, VASP relaxed 17 defect structures with PBEsol, and then, with r²SCAN, the best at each charge that the defect held. A relaxation stops, often at its first step in the second functional, once it is predicted to gain under 4 meV more in the first or 8 meV in the second, and that gain is counted. One that runs out of steps may have up to 50 meV left. The size correction (after Kumagai and Oba) uses a static permittivity of 8.4 to 13.8 by axis.", "A charge more negative than −2 would be unusual for this defect, and isn't counted.", "Only the nearest neighbours are listed, so longer bonds may be left out.", "In our tests on nine oxides of Zn, Cd or main-group metals, DD-RSH-CAM's gap was always wider than the measured one, by 0.7 eV on average. So this gap may be too wide, and levels may lie nearer one edge or both than is given.", "The remaining notes are on the crystal's structure and ground state.", "The gap in r²SCAN is typically 20 to 30% too narrow, by our tests."], "caution": "Some of these results are doubtful; see the notes after them.", "values": {"host_band_gap_eV": 8.51, "stable_charges": null, "transition_levels": [{"charges": "+2/+1", "above_valence_band_eV": 4.84, "below_conduction_band_eV": 3.67}, {"charges": "+1/0", "above_valence_band_eV": 5.71, "below_conduction_band_eV": 2.8}]}, "structure": {"cell": {"a": 10.961, "b": 3.697, "c": 4.064}, "sites": [["Y", "4c", 0.1014, 0.25, 0.2467], ["O", "4c", 0.0165, 0.25, 0.7449], ["F", "4c", 0.2736, 0.25, 0.5884]], "relaxed_in": "r²SCAN", "starting_structure": "a calculated one from the Alexandria database"}, "ground_state": {"method": "r²SCAN", "program": "our DFT code", "energy_above_hull_meV_per_atom": 19, "magnetic_order": "none"}, "notes_on_the_results": {"notes": ["VASP then ran DD-RSH-CAM on seven of the defect's structures and on the perfect cell, with the atoms held. Those are the states that were stable in r²SCAN or might become so, and the hybrid hasn't tested any other charge. The valence-band top is the perfect cell's highest level, moved by r²SCAN's step from its k-point to the true top, and the gap of 8.5 eV is DD-RSH-CAM's by our DFT code. DD-RSH-CAM's share of exact exchange falls from 100% at short range to 32% at long range, which is the inverse of the crystal's electronic permittivity, and is half way between at 0.3 Å.", "The study in r²SCAN has these doubts. At a charge of −3, but for the move of the conduction-band bottom to HSE06's, electrons are bound hardly more deeply than in the perfect crystal, if at all, and may lie on the host. So that charge isn't counted. The closed shell at a charge of −2 came out unstable beside a stable open one, from whose structure it wasn't started. So a lower form or spin of it may have been missed, and its energy and levels aren't settled. With the Fermi level at the conduction-band bottom, F on O's site and a distant vacancy of F together cost 1.1 eV less, so there this vacancy may turn into such a pair. Whether a charge more negative than −2 is stable isn't known, since that turns on an energy that this method can't give. The hybrid ran only on its structures, so a level beside a charge of −2 and −3 isn't settled here either.", "As the Fermi level rises through the gap, the defect's charge seems to go from +2 to +1, then 0, then −3, then −4. (+2/+1) lies 4.84 eV above the valence-band top and 3.67 eV below the conduction-band bottom. (+1/0) lies 5.71 eV above the valence-band top and 2.80 eV below the conduction-band bottom. (0/−3) isn't settled, and came out 7.47 eV above the valence-band top and 1.04 eV below the conduction-band bottom. It takes more than one electron at once (negative U), and there the charge −1 lies 0.04 eV higher and −2 lies 0.37 eV higher. (−3/−4) isn't settled, and came out 7.86 eV above the valence-band top and 0.65 eV below the conduction-band bottom.", "Counting from the valence-band top, the study from r²SCAN's energies, in HSE06's gap of 6.7 eV, has (+2/+1) at 3.61 eV; (+1/0) at 4.40 eV; (0/−1) at 5.98 eV; (−1/−3) at 6.05 eV; (−3/−4) at 6.46 eV. That puts (+2/+1) 3.04 eV, (+1/0) 2.25 eV, (0/−1) 0.67 eV, (−1/−3) 0.61 eV and (−3/−4) 0.20 eV below HSE06's conduction-band bottom. Not all of that study's levels are settled.", "At a charge of +2, its 4 nearest Y (at first 2.23 to 2.26 Å away) move about 0.25 Å outwards. At a charge of +1, with one unpaired electron and 80% of the atoms' spin on four Y, its 4 nearest Y (at first 2.23 to 2.26 Å away) move about 0.1 Å outwards. At a charge of 0, its 4 nearest Y (at first 2.23 to 2.26 Å away) move by under 0.05 Å on average. At a charge of −3, with one unpaired electron, one F atom nearby moves 1.3 Å, and then has 3 Y at 2.25 to 2.42 Å, 2 F at 2.42 to 2.65 Å and 1 O at 2.71 Å, while 3 other F atoms move 1.1 to 1.3 Å. At a charge of −4, one F atom nearby moves 1.5 Å, and then has 3 Y at 2.27 to 2.44 Å, 2 F at 2.44 to 2.62 Å and 1 O at 2.74 Å, while 3 other F atoms move 1.2 to 1.5 Å.", "At a charge of −3 or −4 the defect has more electrons than its kind usually holds. The extra electrons may be trapped on the host's atoms beside it, and no run shows whether they would be lower if trapped far away.", "The remaining notes are on the crystal's structure and ground state.", "The crystal lies 19 meV per atom above another structure of this formula, a measured one (COD 2106385) in space group R-3m."]}, "run_times": {"this_property": ["Our DFT code, r²SCAN DFPT permittivity and Born charges with their ground state (12 atoms, 60 k-points, further k-points of its own for the field's response): 8 s on 16 vCPUs (AMD EPYC).", "Our DFT code, RPA@r²SCAN dielectric matrix at one q-point with its ground state (12 atoms, 4 k-points, 687 empty bands, 150 eV screening cutoff): 11 s on 16 vCPUs (Intel Xeon).", "Our DFT code, DD-RSH-CAM single point (12 atoms, 36 k-points): 19 s on 16 vCPUs (Intel Xeon).", "Our DFT code, r²SCAN single point (12 atoms, 60 k-points): 7 s on 4 vCPUs (AMD EPYC).", "Our DFT code, HSE06 single point (12 atoms, 36 k-points): 25 s on 16 vCPUs (AMD EPYC).", "Our DFT code, r²SCAN single point with band energies (12 atoms, 120 k-points, bands at 4 k-points): 13 s on 4 vCPUs (AMD EPYC).", "Our DFT code, r²SCAN DFPT Γ-point phonons, permittivity and Born charges with their ground state (12 atoms, 60 k-points, further k-points of its own for the field's response): 19 s on 16 vCPUs (AMD EPYC).", "pydefect, finite-size charge corrections, 27 runs: 2 to 3 s each on 4 vCPUs, summing to 60 s.", "Its runs, timed or not, include those on the perfect crystal, and the semilocal search for the defect's structures."]}}